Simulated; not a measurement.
{"formula": "Na3Mg2IrO6", "space_group": "C2/m", "property": "effective masses", "method": {"name": "r²SCAN without spin–orbit coupling or phonons, as the bare bands' conductivity masses, averaged over each edge's carriers at 300 K", "program": "The DFT code and BoltzTraP2 26.3.1", "known_error": "We have no test on magnets or on bands as narrow as its holes', whose masses depend strongly on the functional, and whose real carriers often hop as small polarons."}, "notes": ["A carrier's mass is the harmonic mean over directions.", "The distance to the next band is the least at one k-point, among the states within 0.1 eV of the edge.", "The moments are held in their order, which a real crystal may have lost at 300 K. Another order, even of nearly the same energy, can halve or double a heavy mass.", "Values are capped at 50 mₑ. A heavier mass is only rough, and the interpolation's noise can make it far too light.", "The remaining notes are on the crystal's structure and ground state.", "The ground state's two gaps alone don't show whether spin–orbit coupling has inverted the bands.", "With spin–orbit coupling a gap in r²SCAN is usually too narrow, unless the bands are inverted, so it needn't be nearer the real one than the gap without.", "The magnetic orders were compared without spin–orbit coupling, which is strong on Ir, and can change which is lowest.", "r²SCAN can choose the wrong magnetic order, or give one to a crystal that really has none."], "caution": "Some of these results are doubtful; see the notes after them.", "structure": {"cell": {"a": 5.253, "b": 9.212, "c": 5.588, "beta": 108.35}, "sites": [["Na", "2a", 0, 0, 0], ["Na", "4g", 0, 0.3291, 0], ["Mg", "4h", 0, 0.1694, 0.5], ["Ir", "2d", 0, 0.5, 0.5], ["O", "4i", 0.2546, 0, 0.6995], ["O", "8j", 0.2281, 0.3393, 0.7052]], "relaxed_in": "r²SCAN", "starting_structure": "a calculated one from the Open Quantum Materials Database"}, "values": {"electron_mass_mₑ": 2.8, "electron_masses_by_direction_mₑ": {"along a": 1.6, "along b": 2.3, "normal to the ab plane": "over 50"}, "electron_density_of_states_mass_mₑ": 6.5, "effective_density_of_conduction_states_at_300_K_per_cm3": 4.1e+20, "distance_to_the_next_conduction_band_of_its_spin_eV": 0.15, "hole_mass_mₑ": 3.4, "hole_masses_by_direction_mₑ": {"along b": 1.6, "at 2° from a": 3.8, "at 2° from the normal to the ab plane": "over 50"}, "hole_density_of_states_mass_mₑ": 11, "effective_density_of_valence_states_at_300_K_per_cm3": 8.7e+20, "distance_to_the_next_valence_band_of_its_spin_eV": 0.32}, "ground_state": {"method": "r²SCAN", "program": "dft", "energy_above_hull_meV_per_atom": 1, "magnetic_order": "antiferromagnetic"}, "notes_on_the_results": {"notes": ["Spin–orbit coupling, which is left out, takes much of r²SCAN's gap, so the real masses may be far from these, and even several times lighter.", "Electrons: 1.55 mₑ along a, 2.28 along b and 760 normal to the ab plane, with a harmonic mean of 2.77. Their density-of-states mass, with all bands and valleys, is 6.46 mₑ. At the edge's own wavevector, the next band of its spin lies 0.32 eV higher. Among the states within 0.1 eV of the edge, that vertical distance falls to about 0.15 eV.", "Holes: 1.62 mₑ along b, 3.81 at 2° from a and 63 at 2° from the normal to the ab plane, with a harmonic mean of 3.35. Their density-of-states mass, with all bands and valleys, is 10.7 mₑ. At the edge's own wavevector, the next band of its spin lies 0.52 eV lower. Among the states within 0.1 eV of the edge, that vertical distance falls to about 0.32 eV.", "The gap of these bands, 0.28 eV, is well under HSE06's, 1.57, but HSE06 can overstate the gaps of such compounds, so either may be the nearer.", "The real crystal may be a metal, without these band edges.", "The magnetic cell is twice as large as the crystal's primitive cell. That folds the bands, so the next band can be the same one, brought from another wavevector.", "The remaining notes are on the crystal's structure and ground state.", "Without a U, the gap in r²SCAN of a compound with moments on an open d shell can be several times too narrow.", "By the formula's charges, its Ir has four 5d electrons, and in an octahedron spin–orbit coupling usually leaves such an ion with no moment (J = 0). So the real crystal may well have no moments on Ir, and no order of them. In our tests K₂OsBr₆ and Ba₂YIrO₆ kept their moments even with the coupling, though both are really non-magnetic (Warzanowski et al., doi:10.1103/PhysRevB.108.125120, 2023; and Hammerath et al., arXiv:1707.06027, 2017)."]}, "run_times": {"this_property": ["r²SCAN single point with band energies, 6 runs (24 atoms, 144 k-points, spin-polarised): from 16 s (bands at 2 k-points) to 65 s (bands at 267 k-points) on 16 vCPUs, summing to 4.1 min.", "BoltzTraP2, band interpolation and Boltzmann transport (24 atoms, 8 bands, 601 irreducible k-points): 9 s on 4 vCPUs (AMD EPYC).", "Together these used 66 vCPU-minutes."]}}